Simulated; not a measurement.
{"formula": "Mg4Ir7As6", "space_group": "Im-3m", "property": "orbital make-up of the electronic states", "method": {"name": "r²SCAN, with Löwdin's projections of the states", "program": "our DFT code", "known_error": "In our tests on 61 crystals, our DFT code and VASP agreed within 0.05 eV on a centre and 1 point on a share nine times in ten, but another choice of orbitals often changes a share by 10 to 60% of itself, and typically moves a centre by 0.1 eV, or by 0.3 for an early metal's d and 0.7 for a metal's p."}, "notes": ["Our DFT code projects the states on free atoms' orbitals, made orthogonal by Löwdin's method, and our own script averages over energy, so counts and shares are approximate.", "A shell's centre is the mean energy of the middle 80% of its filled states, over all its element's atoms, and its marks are the means around their 10% and 90% points. Its count includes its share of the bonds, so a formally empty shell has one too.", "Energies are from the Fermi level, and states are counted down to −12 eV, or −17 for As 4s and As 4p. A shell may have gaps between its marks, so its centre is a mean and needn't be a level. Weight in a distant band can pull a mark far out, and the centre too.", "Densities of states are of both spins, and are converged to about 5%, except beside narrow peaks and in dips. Those at the Fermi level are averaged over about 0.1 eV, so beside a steep edge they take in its tail.", "The rest of the states lies in shells that aren't named, such as most elements' outer s, or in no orbital, as between the atoms. Most metals' empty p shells aren't projected on, so their neighbours' counts and shares take in part of that weight.", "These states are calculated without spin–orbit coupling, which would split Ir 5d."], "structure": {"cell": {"a": 8.116}, "sites": [["Mg", "8c", 0.25, 0.25, 0.25], ["Ir", "2a", 0, 0, 0], ["Ir", "12d", 0.25, 0, 0.5], ["As", "12e", 0.3145, 0, 0]], "relaxed_in": "r²SCAN", "starting_structure": "a measured one from the Crystallography Open Database"}, "values": {"filled_shells": {"Ir 5d": {"electrons_per_atom": 8.1, "centre_eV": -3.44, "lower_mark_eV": -6.2, "upper_mark_eV": -1.3}, "As 4s": {"electrons_per_atom": 1.6, "centre_eV": -12.75, "lower_mark_eV": -14.2, "upper_mark_eV": -7.2}, "As 4p": {"electrons_per_atom": 3.7, "centre_eV": -5.33, "lower_mark_eV": -7.9, "upper_mark_eV": -1.9}}, "states_at_the_fermi_level_per_eV_per_atom": 0.35, "mean_states_per_eV_per_atom_in_ranges_from_the_fermi_level": {"−1.5 to 0 eV": 0.42, "−0.3 to 0 eV": 0.35, "0 to 0.3 eV": 0.29, "0 to 1.5 eV": 0.35}, "shares_at_the_fermi_level_percent": {"Ir 5d": 57, "As 4p": 21, "As 4s": 7, "the rest": 15}, "states_at_the_fermi_level_per_eV_per_atom_of_its_element": {"Ir 5d": 0.48, "As 4s": 0.072, "As 4p": 0.2}}, "ground_state": {"method": "r²SCAN", "program": "our DFT code", "energy_above_hull_meV_per_atom": 6, "magnetic_order": "none"}, "notes_on_the_results": {"notes": ["Within 1.5 eV of the Fermi level the density of states, per eV and atom and averaged over about 0.1 eV, is highest (1.51) at −1.45 eV. It stays above half of that from −2.03 to −1.32 eV. Within 1.5 eV of the Fermi level it is lowest (0.13) at −1.05 eV."]}, "run_times": {"this_property": ["Our DFT code, r²SCAN single point with density of states (17 atoms, 6×6×6 k-mesh, 12×12×12 k-mesh for the density of states): 21 s on 16 vCPUs (AMD EPYC)."]}}